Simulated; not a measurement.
{"formula": "MgZnSe2", "space_group": "P-4m2", "property": "a dopant's or impurity's charge states, levels and formation energy", "of": {"defect": "Ga on Zn's site"}, "series": ["Guests on Zn's site in MgZnSe2 (P-4m2)", "Ga on Zn's site in different crystals"], "results": {"r²SCAN+rVV10": {"method": {"name": "r²SCAN+rVV10 supercell at one k-point, searched from several starting structures in PBEsol, corrected for its size, and set against HSE06's band edges, with the energies of the states that are stable or nearly so from a larger supercell of 96 atoms", "program": "VASP 6.6.1 for the supercells and the alignment of the band edges, and our DFT code for the host's permittivities, gap in HSE06 and competing phases, with our own scripts for the search, the relaxations and the size correction", "known_error": "As it's run here, 16 levels of single donors were 0.12 eV from measured ones on average, or 39% of their mean depth. It gave no value for 4 more, which may be the harder ones. The tests of the method as it's run here weren't blind: the calculation, and our rules for which values count, were refined after results on those cases had been seen, though nothing was fitted to them. With earlier builds and no larger supercell, a blind test missed our pass mark on 20 donors, whose depths were 0.15 eV from measured ones on average (75% of the mean depth). Formation energies were checked only for 8 interstitial 3d metals in Si, and were 0.43 eV (16%) from measured ones on average, and mostly too low.", "formation_energies": "They are VASP's, all lowered by 0.01 eV, which is our DFT code's difference from it on single points at a charge of +1, each with its own elements. That is because VASP's PAW files here are lighter."}, "values": {"host_band_gap_in_HSE06_eV": 2.94, "stable_charges": [1, 0], "further_charges_may_be_stable": true, "transition_levels": [{"charges": "+1/0", "above_valence_band_eV": null, "below_conduction_band_eV": null}], "formation_energy_with_fermi_level_at_valence_band_top_eV": {"+1": -1.48, "0": null, "-1": 3.89}, "formation_energy_with_fermi_level_in_mid_gap_eV": -0.01, "growth_for_these_energies": {"favours_the_defect": "most", "chemical_potentials_from_elements_at_0_K_eV": {"Ga": 0.0, "Zn": -0.31}, "in_equilibrium_with": ["the phases into which the crystal would decompose, in its place", "solid GaSe from the Materials Project", "solid ZnSe from the Materials Project"]}, "unpaired_electrons": {"+1": 0, "0": 1}}, "bader_charges": {"method": "Bader's partition of r²SCAN+rVV10's density in our DFT code, on VASP's structures and spins, in units of e. They are usually much smaller than formal charges.", "by_the_cell's_charge": {"+1": {"guest": 1.14, "atom_that_it_replaces": 0.85, "nearest_neighbours": [{"element": "Se", "count": 4, "mean_charge": -1.17, "in_the_perfect_crystal": -1.25}]}}}, "second_code": {"method": "Our DFT code repeated the stable states in r²SCAN+rVV10 as single points on VASP's structures and spins, with its own PAW files and its own energies of the elements. It then searched each for a lower electronic state, with the spin free and the atoms held. The structures, the band edges, any change in a larger supercell and any hydrogen-like estimate are taken from the first calculation, so those aren't checked. For a localised carrier only the closed shell at its structure was repeated, since its energy is taken from that.", "formation_energy_from_the_elements_in_mid_gap": {"VASP_eV": 0.31, "dft_eV": 0.3, "difference_as_percent": -3.8}, "search_by_charge": {"+1": "It found no state more than 0.05 eV lower."}}}, "HSE06": {"method": {"name": "HSE06 supercell at one k-point, with the atoms relaxed from where r²SCAN+rVV10 left them after a search in PBEsol, and corrected for its size, with r²SCAN+rVV10's changes of energy in a larger supercell of 96 atoms", "program": "Our DFT code, after the semilocal runs in VASP 6.6.1, with our own scripts for the search, the relaxations and the size correction", "known_error": "As it's run here, 19 levels of single donors were 0.10 eV from measured ones on average, or 32% of their mean depth. It gave no value for 1 more, which may be the harder ones. The tests of the method as it's run here weren't blind: the calculation, and our rules for which values count, were refined after results on those cases had been seen, though nothing was fitted to them. With an earlier build of VASP, no larger supercell and the atoms held, a blind test missed our pass mark on 20 donors, whose depths were 0.13 eV from measured ones on average (59% of the mean depth)."}, "values": {"host_band_gap_eV": 2.94, "stable_charges": null, "transition_levels": [{"charges": "+1/-1", "above_valence_band_eV": null, "below_conduction_band_eV": null}]}}, "DD-RSH-CAM": {"method": {"name": "DD-RSH-CAM supercell at one k-point, with the atoms relaxed from where r²SCAN+rVV10 left them after a search in PBEsol, and corrected for its size, with r²SCAN+rVV10's changes of energy in a larger supercell of 96 atoms", "program": "Our DFT code, after the semilocal runs in VASP 6.6.1, with our own scripts for the search, the relaxations and the size correction", "known_error": "As it's run here, 20 levels of single donors were 0.15 eV from measured ones on average, or 50% of their mean depth, and mostly too deep. The tests of the method as it's run here weren't blind: the calculation, and our rules for which values count, were refined after results on those cases had been seen, though nothing was fitted to them. With an earlier build of VASP, no larger supercell and the atoms held, a blind test missed our pass mark on 17 donors, whose depths were 0.19 eV from measured ones on average (79% of the mean depth)."}, "values": {"host_band_gap_eV": 3.75, "stable_charges": [1, -1], "further_charges_may_be_stable": true, "transition_levels": [{"charges": "+1/-1", "above_valence_band_eV": 3.33, "below_conduction_band_eV": 0.42}]}}}, "agreement": "The functionals r²SCAN+rVV10 and DD-RSH-CAM agree that this defect can turn positive (a donor level), but not on whether it can also turn negative (an acceptor level): in r²SCAN+rVV10 it is stable at a charge of +1 and 0; in DD-RSH-CAM at +1 and −1. A level counts here however deep it is, and needn't dope the crystal. Further charges may be stable in each. The defect has no settled list of charges in HSE06. No level has a value in two of them. Levels that aren't settled in r²SCAN+rVV10 and HSE06 are left out of this comparison, and may differ more. These results aren't independent: the hybrids start from r²SCAN+rVV10's structures and spins, or from each other's, and try no other charge, and r²SCAN+rVV10 takes HSE06's band edges.", "formation_energy_from_the_elements_in_mid_gap": {"about": "The guest comes from its element at 0 K, and any atom that it replaces returns to its own, so no compound limits their chemical potentials. The Fermi level is in the middle of HSE06's gap, and each method has its own lowest charge there. The elements have r²SCAN's structures and magnetic orders in each method, but for weak moments and moves worth under 0.05 eV, and any change that r²SCAN found in a larger supercell is added in each. Unless it's noted otherwise, the r²SCAN and rev-vdW-DF2 values are VASP's, shifted by our DFT code's difference from it on single points in r²SCAN. The HSE06 value comes from the same code and supercells as its levels, with no dispersion forces. The rev-vdW-DF2 value comes from single points in VASP on r²SCAN's structures and spins, at each charge within 0.5 eV of the lowest in r²SCAN. HSE06's and rev-vdW-DF2's formation energies haven't been checked against measurements.", "r²SCAN+rVV10": {"program": "VASP, shifted towards our DFT code", "charge": 1, "energy_eV": 0.3}, "HSE06": {"program": "our DFT code", "charge": 1, "energy_eV": 0.32, "by_charge_with_fermi_level_at_valence_band_top_eV": {"+1": -1.16}}, "rev-vdW-DF2": {"program": "VASP, shifted towards our DFT code", "charge": 1, "energy_eV": 0.27}, "agreement": {"on_the_sign": "they agree", "spread_eV": 0.05, "spread_as_percent_of_the_mean_size": 17}}, "explaining_quantities": {"about": "These are for the first supercell, and the charges that came out stable, except those whose energy is only an estimate. Each functional relaxes from the last one's structure, and stops once it's predicted to gain under 8 meV more (16 in r²SCAN, after its first step), so distances may be a few hundredths of an Å off its own minimum, or still the last one's. One k-point can split bonds that should be equal, by as much as 6% for a soft centre in a narrow gap, and so a splitting of that size doesn't show a real distortion. A guest's move off its site may be false too. Orbitals are Kohn–Sham ones at the supercell's one k-point, which misses the band edges, and count from that functional's own valence-band top with no correction for the cell's charge, so they aren't transition levels. The nearest atoms needn't all be bonded.", "host_band_edges_on_r²SCAN+rVV10's_structure_with_the_mean_potentials_aligned": {"r²SCAN+rVV10": {"valence_band_top_eV": 0.0, "conduction_band_bottom_eV": 2.42}, "HSE06": {"valence_band_top_eV": -0.35, "conduction_band_bottom_eV": 2.6}}, "host_static_permittivity_in_r²SCAN_principal_values": [7.8, 8.1, 8.1], "r²SCAN+rVV10": {"moments_and_shares": "within VASP's atomic spheres", "nearest_atoms_of_the_replaced_atom_Å": {"Se": [2.47, 2.47, 2.47, 2.47]}, "by_charge": {"+1": {"nearest_atoms_Å": {"Se": [2.42, 2.42, 2.42, 2.42]}, "guest_off_its_site_Å": 0.0, "largest_move_of_a_host_atom_Å": 0.06, "the_cell's_moment_μB": 0, "highest_filled_orbital": {"eV": -0.28, "percent_on_the_guest": 0}, "lowest_empty_orbital": {"eV": 2.8, "percent_on_the_guest": 33}}, "0": {"is_settled": false, "nearest_atoms_Å": {"Se": [2.6, 2.6, 2.6, 2.6]}, "guest_off_its_site_Å": 0.04, "largest_move_of_a_host_atom_Å": 0.17, "percent_of_the_trapped_carrier_on_the_guest": 38}}}, "HSE06": {"moments_and_shares": "Hirshfeld's and Voronoi's, in our DFT code", "nearest_atoms_of_the_replaced_atom_Å": {"Se": [2.47, 2.47, 2.47, 2.47]}, "by_charge": {"+1": {"is_settled": false, "no_atom_moved_in_this_functional": true, "nearest_atoms_Å": {"Se": [2.43, 2.43, 2.43, 2.43]}, "guest_off_its_site_Å": 0.0, "largest_move_of_a_host_atom_Å": 0.06, "the_cell's_moment_μB": 0, "highest_filled_orbital": {"eV": -0.31, "percent_on_the_guest": 0}, "lowest_empty_orbital": {"eV": 3.44, "percent_on_the_guest": 20}}, "-1": {"is_settled": false, "no_atom_moved_in_this_functional": true, "nearest_atoms_Å": {"Se": [2.58, 2.67, 2.67], "Mg": [2.89, 2.9], "Zn": [3.04]}, "guest_off_its_site_Å": 1.62, "largest_move_of_a_host_atom_Å": 0.21, "the_cell's_moment_μB": 0, "highest_filled_orbital": {"eV": 1.43, "percent_on_the_guest": 30}, "lowest_empty_orbital": {"eV": 4.1, "percent_on_the_guest": 2}}}}, "DD-RSH-CAM": {"moments_and_shares": "Hirshfeld's and Voronoi's, in our DFT code", "nearest_atoms_of_the_replaced_atom_Å": {"Se": [2.48, 2.48, 2.48, 2.48]}, "by_charge": {"+1": {"nearest_atoms_Å": {"Se": [2.42, 2.42, 2.42, 2.42]}, "guest_off_its_site_Å": 0.0, "largest_move_of_a_host_atom_Å": 0.06, "the_cell's_moment_μB": 0, "highest_filled_orbital": {"eV": -0.32, "percent_on_the_guest": 0}, "lowest_empty_orbital": {"eV": 4.28, "percent_on_the_guest": 20}}, "-1": {"nearest_atoms_Å": {"Se": [2.57, 2.64, 2.65], "Mg": [2.9, 2.91], "Zn": [3.05]}, "guest_off_its_site_Å": 1.58, "largest_move_of_a_host_atom_Å": 0.21, "the_cell's_moment_μB": 0, "highest_filled_orbital": {"eV": 1.73, "percent_on_the_guest": 32}, "lowest_empty_orbital": {"eV": 4.91, "percent_on_the_guest": 2}}}}}, "structure": {"host": {"relaxed_in": "r²SCAN+rVV10", "relaxed_by": "our DFT code", "cell": {"a": 4.081, "c": 5.816}, "sites": [["Mg", "1a", 0, 0, 0], ["Zn", "1c", 0.5, 0.5, 0.5], ["Se", "2g", 0, 0.5, 0.2628]], "starting_structure": "an ordered model of a disordered alloy, made by putting other elements into a structure from the Materials Project or the Crystallography Open Database and relaxing it with the learned potential PET-OMat"}, "defect_in_r²SCAN+rVV10": {"supercell_vectors_Å": [[-4.081, -8.161, -5.816], [4.081, -8.161, 5.816], [-8.161, 4.081, 5.816]], "the_16_nearest_atoms_from_the_guest_by_charge_Å": {"+1": [["Se", -2.01, 0.0, -1.36], ["Se", 2.01, 0.01, -1.36], ["Se", 0.0, -2.01, 1.36], ["Se", 0.0, 2.01, 1.36], ["Zn", -4.1, 0.0, 0.05], ["Mg", 2.03, -2.06, -2.92], ["Zn", 4.11, 0.0, 0.05], ["Zn", 0.01, 4.11, -0.04], ["Mg", -2.01, -2.07, -2.93], ["Mg", 2.06, -2.02, 2.93], ["Mg", -2.02, 2.07, -2.93], ["Mg", 2.07, 2.02, 2.93], ["Mg", -2.07, -2.02, 2.93], ["Zn", -0.01, -4.12, -0.05], ["Mg", -2.06, 2.03, 2.93], ["Mg", 2.03, 2.07, -2.93]], "0, not settled": [["Se", -2.13, -0.01, -1.48], ["Se", -0.01, -2.18, 1.41], ["Se", 2.13, -0.01, -1.49], ["Se", -0.01, 2.18, 1.42], ["Mg", 2.05, -2.07, 2.89], ["Mg", 2.05, 2.06, 2.9], ["Zn", 4.1, 0.0, -0.02], ["Mg", -2.07, -2.07, 2.9], ["Mg", -2.08, 2.06, 2.9], ["Zn", -4.13, -0.02, -0.04], ["Zn", -0.01, 4.13, -0.05], ["Zn", 0.01, -4.14, -0.05], ["Mg", -2.06, 2.04, -2.97], ["Mg", 2.05, 2.05, -2.97], ["Mg", 2.05, -2.07, -2.97], ["Mg", -2.06, -2.06, -2.97]]}}}, "notes": {"on all the methods": ["Charges from +1 to −1 were calculated, in a supercell of 48 atoms whose images lie 10.8 Å apart. There, at one mean-value k-point, away from Γ, VASP relaxed 33 defect structures with PBEsol, and then, with r²SCAN+rVV10, the best at each charge that the defect held. A relaxation stops, often at its first step in the second functional, once it is predicted to gain under 4 meV more in the first or 8 meV in the second (16 after its first step), and that gain is counted. One that runs out of steps may have up to 50 meV left. The size correction (after Kumagai and Oba) uses a static permittivity of 7.8 to 8.1 by axis. Of the structures in PBEsol, 20 began from random distortions, at charges of +1, 0 and −1. Where PBEsol left other forms near the best there, the lowest few were relaxed in r²SCAN+rVV10 too. Last, two in PBEsol began from the best structure of a nearby charge. That stage found no clearly lower state that is counted.", "Only the nearest neighbours are listed, so longer bonds may be left out.", "Every value leaves out spin–orbit coupling, which in r²SCAN+rVV10 narrows the host's gap by 0.12 eV (5%).", "The host was relaxed with its symmetry kept. On a coarser k-mesh that both codes took, VASP's gap with the supercell's PAW files differs from our DFT code's in HSE06 by −0.015 eV (−0.5%), and in DD-RSH-CAM by −0.023 eV (−0.6%).", "DD-RSH-CAM's share of exact exchange comes from the electronic permittivity in r²SCAN, and wasn't made self-consistent. Fitted to the screening in the random-phase approximation on r²SCAN's bands, its inverse range is 1.19 Å⁻¹.", "The search can still miss a lower structure. In 91 settled defects of a random sample, twelve further random starting structures at each charge that they held lowered the least energy at some Fermi level by over 0.1 eV in 11, in r²SCAN's first supercell. The median of those falls was 0.4 eV (17% of the gap), and the largest 1.9 eV. Counting unstable charges too, 27 of 424 states fell by over 0.1 eV. This record's values include no such further random structures.", "To scale any error here, 0.1 eV is 3.4% of this crystal's gap in HSE06. The tests and other runs of ours that the methods' notes cite mostly used earlier builds of the programs."], "on r²SCAN+rVV10": ["Aligned by the mean electrostatic potential, HSE06's valence-band top lies 0.35 eV below r²SCAN+rVV10's, and its conduction-band bottom 0.18 eV above r²SCAN+rVV10's, whose gap is 2.42 eV with the supercell's settings. Unless it is said below, a deep level stays put while those edges move, so its depth changes by that edge's shift.", "With r²SCAN+rVV10, VASP also relaxed the states that are stable or nearly so in a larger supercell, of 96 atoms whose images lie 14.2 Å apart, and corrected them likewise. That changed their energies by −0.01 eV at +1, 0.00 eV at 0, +0.02 eV at 0 with the electron trapped and +0.03 eV at −1. The results include those changes, while the structures and the relaxation that follows a capture are the first cell's. Any other charge takes the change of the nearest one that was repeated without a trapped carrier. Counting from the valence-band top, the first cell alone gave (+1/0) at 2.38 eV; (0/−1) unsettled at 2.94 eV. Not all of that is settled.", "It isn't known whether the defect can turn negative.", "At a charge of +1, it has 4 Se at 2.42 Å, where Zn had 4 Se at 2.46 Å. At a charge of 0 the defect has the localised electron. 38% of its orbital is on one Ga, with 48% in all on four Se nearby. The Ga's 4 bonds to Se, of 2.42 Å, lengthen by 0.18 Å.", "At a charge of −1 it or the atoms near it can rearrange, but the best such structure that was found misses being stable by 0.01 eV where it comes nearest: it has 3 Se at 2.58 to 2.67 Å, 2 Mg at 2.89 Å and 1 Zn at 3.04 Å, where Zn had 4 Se at 2.46 Å (of which 1 Se is now 3.91 Å away), and lies 1.6 Å off the site.", "These energies put the crystal 29 meV per atom above its competing phases of other formulas, which is within the functional's error, so it is taken as level with them, which narrows the chemical potentials' range or fixes them.", "The following capture's numbers are only for information, and aren't settled, since the energy of one of its two charges isn't. At a charge of 0 the defect can capture a hole from the valence-band top, which frees 2.42 eV. The atoms then move, by 3.6 amu^½ Å in mass-weighted distance, and give 0.63 eV to phonons, so the emission peaks at 1.79 eV. Of that relaxation, 0.11 eV is the correction for the cell's size, mostly for the ions' polarisation beyond it. The motion and its forces are only those within the cell. By the forces that set off that motion, the phonons' mean energy is 23 meV, and so the Huang–Rhys factor is 28. That makes the band 0.28 eV wide at half its height in the cold, and 0.44 eV at 300 K. The two states' parabolas cross 1.3 eV up, which is the classical barrier to capture without light. Any error in HSE06's gap passes into these energies.", "At a charge of 0 the electron is loosely trapped. In our tests such ones came out up to 1.1 eV deeper than in HSE06, so that charge's energy and levels aren't settled.", "These numbers aren't settled, and are only for information. With the Fermi level at the valence-band top, the formation energy came out at 0.94 eV at a charge of 0. A localised carrier's energy is from an orbital of the distorted cell without it, and moves with its band edge from r²SCAN to HSE06. Counted from the valence-band top, the runs put the level (+1/0) at 2.42 eV.", "With the Fermi level less than 1.48 eV above the valence-band top its energy is below zero, so it would form until it had pushed the Fermi level back.", "HSE06 often makes so wide a gap too narrow, by a few tenths of an eV or, in the widest, by over 2 eV, so levels may lie further from one edge or both than is given, and one just inside the true gap may be missed. The edges' error also passes into the formation energies of charged states, and of those with a shallow or localised carrier.", "The chemical potentials rest on energies at 0 K in r²SCAN+rVV10, by our DFT code, of the elements, the host and any competing phases, each relaxed within its symmetry and searched for lower magnetic states in small cells. Those phases were picked from lists of known and predicted crystals by earlier calculations and learned potentials' estimates, so one may have been missed. Unmeasured cells that seem to be only the host with a little of the guest weren't counted.", "The formation energy depends only on the difference between the two chemical potentials, and other pairs may give the same."], "on HSE06": ["Our DFT code then relaxed the perfect cell and four of the defect's structures in HSE06, on the same lattice but without dispersion forces. The perfect cell's atoms moved by up to 0.01 Å, which gained 0.00 eV, and the defect's structures were given the same moves beforehand. The valence-band top and the gap of 2.94 eV are HSE06's by our DFT code for the crystal's own cell, whose atoms were relaxed likewise, but on a k-mesh and with its symmetry kept. That hardly changed the gap.", "At each structure's end our DFT code searched for a lower electronic state, with the net spin free. The atoms were held in that search, so it can miss a state that is lower only once they have moved. For the states that count it found none more than 0.03 eV lower.", "With r²SCAN+rVV10, VASP also relaxed the states that are stable or nearly so in a larger supercell, of 96 atoms whose images lie 14.2 Å apart, and corrected them likewise. That changed their energies by −0.01 eV at +1, +0.02 eV at 0 and +0.03 eV at −1. HSE06 wasn't run in that cell, and its energies at those charges are given the same changes. Any other charge takes the change of the nearest one that was repeated without a trapped carrier. Where its own electron is spread and not trapped, that state takes the change of the one without it.", "As the Fermi level rises through the gap, the defect's charge seems to go from +1 to −1. (+1/−1) isn't settled: at a charge of 0, the study in r²SCAN, with self-interaction taken out, traps its electron, and the hybrid binds it less than that study does, and by under 0.6 eV if at all, starting from a structure from that study. Whatever that state's energy, the charges +1 and −1 cross 2.78 eV above the valence-band top and 0.16 eV below the conduction-band bottom, so the donor level is at least that deep. The charge of −1 may not be stable at all, since the state at a charge of 0 may lie lower.", "Counting from the valence-band top, the study from r²SCAN+rVV10's energies, in the same gap, has (+1/0) at 2.42 eV. That study's energy at a charge of 0 isn't plain r²SCAN's, whose self-interaction tends to spread a carrier. The trapped electron's energy is taken from its orbital, as calculated in the same structure without that carrier. Not all of that study's levels are settled.", "At a charge of +1, it has 4 Se at 2.43 Å, where Zn had 4 Se at 2.47 Å. At a charge of −1, it has 3 Se at 2.58 to 2.67 Å, 2 Mg at 2.89 Å and 1 Zn at 3.04 Å, where Zn had 4 Se at 2.47 Å (of which 1 Se is now 3.91 Å away), and lies 1.6 Å off the site.", "The defect's own relaxation in HSE06 gained 0.00 eV at +1 and 0.00 eV at −1. With self-interaction taken out, the study in r²SCAN traps an electron 0.53 eV from the conduction-band bottom, at a charge of 0. Methods can differ by half an eV or more on such a carrier, even on one structure.", "These further numbers aren't settled. A state at a charge of 0 isn't counted, since a carrier is bound less than in r²SCAN with its self-interaction taken out. If it is counted, then by HSE06's own states, at +1, 0 and −1, the metastable (+1/0) lies 0.09 eV below the conduction-band bottom.", "No starting structure put a second electron into the first one's distortion, so a state with two may lie lower than any here, which would deepen its level or add one.", "HSE06 often makes so wide a gap too narrow, by a few tenths of an eV or, in the widest, by over 2 eV, so levels may lie further from one edge or both than is given, and one just inside the true gap may be missed."], "on DD-RSH-CAM": ["Our DFT code then relaxed the perfect cell and four of the defect's structures in DD-RSH-CAM, on the same lattice but without dispersion forces. The perfect cell's atoms moved by up to 0.02 Å, which gained 0.04 eV, and the defect's structures were given the same moves beforehand. The valence-band top and the gap of 3.75 eV are DD-RSH-CAM's by our DFT code for the crystal's own cell, whose atoms were relaxed likewise, but on a k-mesh and with its symmetry kept. That widened the gap by 0.01 eV. DD-RSH-CAM's share of exact exchange falls from 100% at short range to 19% at long range, which is the inverse of the crystal's electronic permittivity, and is half way between at 0.4 Å.", "At each structure's end our DFT code searched for a lower electronic state, with the net spin free. The atoms were held in that search, so it can miss a state that is lower only once they have moved. For the states that count it found none more than 0.03 eV lower.", "With r²SCAN+rVV10, VASP also relaxed the states that are stable or nearly so in a larger supercell, of 96 atoms whose images lie 14.2 Å apart, and corrected them likewise. That changed their energies by −0.01 eV at +1, +0.02 eV at 0 and +0.03 eV at −1. DD-RSH-CAM wasn't run in that cell, and its energies at those charges are given the same changes. Any other charge takes the change of the nearest one that was repeated without a trapped carrier. Where its own electron is spread and not trapped, that state takes the change of the one without it.", "As the Fermi level rises through the gap, the defect's charge goes from +1 to −1. (+1/−1) lies 3.33 eV above the valence-band top and 0.42 eV below the conduction-band bottom. It takes more than one electron at once (negative U), and there the charge 0 lies 0.10 eV higher.", "Counting from the valence-band top, the study from r²SCAN+rVV10's energies, in HSE06's gap of 2.9 eV, has (+1/0) at 2.42 eV. That puts (+1/0) 0.53 eV below HSE06's conduction-band bottom. That study's energy at a charge of 0 isn't plain r²SCAN's, whose self-interaction tends to spread a carrier. The trapped electron's energy is taken from its orbital, as calculated in the same structure without that carrier. Not all of that study's levels are settled.", "At a charge of +1, it has 4 Se at 2.42 Å, where Zn had 4 Se at 2.47 Å. At a charge of −1, it has 3 Se at 2.57 to 2.65 Å, 2 Mg at 2.91 Å and 1 Zn at 3.05 Å, where Zn had 4 Se at 2.47 Å (of which 1 Se is now 3.85 Å away), and lies 1.6 Å off the site.", "The defect's own relaxation in DD-RSH-CAM gained 0.00 eV at +1, 0.00 eV at 0 and 0.01 eV at −1. With self-interaction taken out, the study in r²SCAN traps an electron 0.53 eV from the conduction-band bottom, at a charge of 0. Methods can differ by half an eV or more on such a carrier, even on one structure.", "The following capture's numbers are only for information, and aren't settled, since one of its two states isn't counted as stable. At a charge of −1 the defect can capture a hole from the valence-band top, which frees 3.23 eV. The atoms then rearrange, by 13.4 amu^½ Å in mass-weighted distance, and give 1.11 eV to phonons, so the emission peaks at 2.12 eV. Of that relaxation, 0.12 eV is the correction for the cell's size, mostly for the ions' polarisation beyond it. The motion and its forces are only those within the cell. An atom moves by 1.5 Å or more, even to the nearest copy of the final structure. By the forces that set off that motion, the phonons' mean energy is 19 meV, and so the Huang–Rhys factor is 58. That makes the band 0.34 eV wide at half its height in the cold, and 0.58 eV at 300 K. The two states' parabolas cross 1.0 eV up, which is the classical barrier to capture without light. Any error in DD-RSH-CAM's gap passes into these energies. This capture is at the level (0/−1), 3.23 eV above the valence-band top and 0.52 eV below the conduction-band bottom. That isn't among the levels above, since the state at a charge of 0 misses being stable by 0.10 eV where it comes nearest. In that state, with one unpaired electron and 65% of the atoms' spin on one Ga and three Se, it has 4 Se at 2.59 Å, where Zn had 4 Se at 2.47 Å.", "No starting structure put a second electron into the first one's distortion, so a state with two may lie lower than any here, which would deepen its level or add one."]}, "run_times": ["HSE06 single point, with a search for lower states, in our DFT code (48 atoms): 129 s on 8 vCPUs (AMD EPYC).", "HSE06 relaxation, with a search for lower states, in our DFT code, 5 runs (48 atoms): 86 to 436 s each on 8 vCPUs (AMD EPYC, Intel Xeon).", "HSE06 band edges of the host in our DFT code (4 atoms): 5 s on 16 vCPUs (AMD EPYC).", "HSE06 relaxation of the host's own cell in our DFT code (4 atoms): 27 s on 8 vCPUs (Intel Xeon).", "HSE06 band edges of the host in our DFT code (4 atoms): 19 s on 8 vCPUs (Intel Xeon).", "DD-RSH-CAM single point, with a search for lower states, in our DFT code, 2 runs (48 atoms): 221 to 267 s each on 8 vCPUs (AMD EPYC, Intel Xeon).", "DD-RSH-CAM relaxation, with a search for lower states, in our DFT code, 5 runs (48 atoms): 173 to 522 s each on 8 vCPUs (AMD EPYC, Intel Xeon).", "DD-RSH-CAM band edges of the host in our DFT code (4 atoms): 6 s on 16 vCPUs (AMD EPYC).", "DD-RSH-CAM relaxation of the host's own cell in our DFT code (4 atoms): 16 s on 8 vCPUs (Intel Xeon).", "DD-RSH-CAM band edges of the host in our DFT code (4 atoms): 14 s on 8 vCPUs (Intel Xeon).", "HSE06 single point of a reference in our DFT code, 2 runs (2 to 4 atoms): 15 to 23 s each on 8 vCPUs (AMD EPYC).", "r²SCAN+rVV10 single point, with a search for lower states, in our DFT code, 3 runs (48 atoms): 41 to 132 s each on 8 vCPUs (AMD EPYC, Intel Xeon).", "r²SCAN+rVV10 single point of a reference in our DFT code, 2 runs (2 to 4 atoms): 4 s each on 8 vCPUs (AMD EPYC)."]}